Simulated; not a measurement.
{"formula": "Ti5GaSn3", "space_group": "P6_3/mcm", "property": "Bader charges", "method": {"name": "r²SCAN, with Bader's analysis of the density", "program": "our DFT code", "known_error": "In our tests on over 100 crystals, our DFT code's and VASP's mean charges of an element differed by 0.01 e in the median, and by about 0.3 e at most, in perchlorates, where our DFT code's match a calculation with all the electrons."}, "notes": ["Sites are numbered by element in the order of the structure's list, and are given only where an element's atoms differ by 0.05 e or more.", "A Bader charge is not an oxidation state: in a salt it's usually smaller, and in an alloy it also counts how the atoms share the space.", "Our own script averages the atoms' charges, and gives any maximum of the density on a bond between two like atoms of a non-metal or metalloid to those atoms.", "Electrons between the atoms, as in an electride, count as an atom's unless the density has a maximum there.", "The values leave out spin–orbit coupling."], "caution": "The crystal's structure or ground state is in some doubt; see the notes after the results.", "structure": {"cell": {"a": 8.217, "c": 5.557}, "sites": [["Ti", "4d", "1/3", "2/3", 0], ["Ti", "6g", 0.2668, 0, 0.25], ["Ga", "2b", 0, 0, 0], ["Sn", "6g", 0.6116, 0, 0.25]], "relaxed_in": "r²SCAN", "starting_structure": "a calculated one from the Alexandria database"}, "values": {"mean_charges_e": {"Ti": 1.08, "Ga": -1.08, "Sn": -1.44}, "charges_of_unlike_sites_e": {"Ti1": 0.97, "Ti2": 1.16}, "mean_basin_volumes_Å3": {"Ti": 12.3, "Ga": 19.3, "Sn": 27.3}}, "ground_state": {"method": "r²SCAN", "program": "our DFT code", "energy_above_hull_meV_per_atom": 0, "magnetic_order": "antiferromagnetic"}, "notes_on_the_results": {"notes": ["The remaining notes are on the crystal's structure and ground state.", "DFT often gives a metal weak moments that the real one lacks, so this one's may not be real."]}, "run_times": {"this_property": ["Our DFT code, r²SCAN single point with Bader charges (36 atoms, 180 k-points, spin-polarised): 3.3 min on 16 vCPUs (AMD EPYC)."]}}